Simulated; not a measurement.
{"subject": "Segregation of Cl in place of Al to the Σ5 (210)[001] symmetric tilt boundary of Al3Sc (L12)", "series": ["Guests in place of Al at the Σ5 (210)[001] symmetric tilt boundary of Al3Sc (L12), in which the guest changes", "Cl in place of Al at the grain boundaries of Al3Sc (L12), in which the boundary changes"], "method": "Plane-wave PAW r²SCAN, at a cutoff of 360 eV, with no spin–orbit coupling, zero-point energy or entropy. The periodic cell has 168 sites and one guest for every 1.12 nm² of the boundary, 9.1 Å from its images. Its size is fixed, and its second boundary, whose atoms are held, is 13.2 Å away. The learned potential PET-MAD proposed forms at the boundary from 52 starts. r²SCAN relaxed 8 of those forms, mostly the likeliest to be lowest. The perfect crystal, in a cell of 108 sites, was searched likewise. Throughout, the perfect crystal included, the guest replaces one Al atom. It may prefer another sort of site, which isn't compared here. A guest beside a vacancy wasn't tried, and a large one may lie lower there. Relaxations ran to 0.015 eV/Å, looser than the program's default, on 3 k-points with a Gaussian smearing of 0.25 eV. Each energy is a single point on 18 k-points, at a smearing of 0.15 eV, with a search for lower electronic states, extrapolated to no smearing. In those the program solves a few k-points and interpolates to the rest, which isn't its default, and the search's trials take a coarser mesh. The other cells' meshes are about as dense. The other methods are such single points on r²SCAN's lowest structures, scaled to their own volume of Al3Sc: PBEsol (390 eV, lengths × 0.9961) and RPBE (390 eV, lengths × 1.0128). Neighbours are an element's atoms up to 1.25 times as far as its nearest. A Bader charge is left out where the program warned that the basins are ill-defined. A segregation energy is a form's energy less that of the guest's lowest form in the perfect crystal, so a negative one means that the boundary binds it. Whether the guest would dissolve or precipitate isn't tested.", "known_errors": "In our tests on 6 cases in conducting compounds, twice the area moved the lowest segregation energy by 0.03 eV on average (3% of the mean size, and at most 0.05 eV), and the change in the work of separation by 0.02 eV on average (2% of the mean size, and at most 0.03 eV). Harder searches on other potentials found a form over 0.05 eV lower, in the bulk or at the boundary, in 1 of 20 random cases, and on the faces in 1 of 20. The wider cells were of NiAl, RuAl and TiN, the searches were in those, ZrN and TaN, and neither had a silicide or an antisite.", "lab_check": "Too few measurements could be compared to pass or fail our segregation energies in conducting compounds. Against the only one, a loosely measured free energy in NiAl, r²SCAN bound the guest too strongly, by 438% of the measured size.", "clean_boundary": {"method": "r²SCAN", "crystal": "L12", "sigma": 5, "disorientation_deg": 36.87, "energy_J_m2": 0.9, "excess_volume_A": 0.41, "work_of_separation_J_m2": 2.28, "roomiest_hole_radius_A": 2.34, "roomiest_hole_radius_in_the_bulk_A": 2.04, "repeat_in_coincidence_cells": 1, "found_by": "A search of 1,721 trials on interatomic potentials, ranked by the learned PET-MAD, varied the grains' slide, the boundary's number of atoms and its repeat, at the crystal's composition. r²SCAN relaxed the lowest candidates, and this is the lowest of those that ended soundly, or the simplest that ties with it. Another form lies within 3% of its energy."}, "in_the_perfect_crystal": [{"form": "in place of Al", "r²SCAN": {"site_without_the_guest": {"neighbours": "4 Sc at a mean 2.89 Å and 8 Al at a mean 2.89 Å", "Voronoi_volume_A3": 17.1}, "guest_off_that_site_A": 0.39, "guest_to_neighbours_A": {"Al": [2.74, 2.76, 2.87, 2.88, 3.19, 3.21, 3.28, 3.29], "Sc": [2.74, 2.84, 2.89, 3.0]}, "guest_Voronoi_volume_A3": 18.1, "largest_move_of_the_host_A": 0.17, "guest_Bader_charge_e": -1.0}}], "at_the_boundary": [{"form": "in place of Al, 1.5 Å from the plane", "such_places_per_nm2": 5.36, "r²SCAN": {"site_without_the_guest": {"neighbours": "6 Al at a mean 2.77 Å and 4 Sc at a mean 2.90 Å", "Voronoi_volume_A3": 17.2}, "guest_off_that_site_A": 0.73, "guest_to_neighbours_A": {"Al": [2.28], "Sc": [2.74, 2.74, 2.95, 2.95]}, "guest_Voronoi_volume_A3": 19.2, "largest_move_of_the_host_A": 0.44, "segregation_energy_eV": -1.52}}, {"form": "in place of Al, 0.9 Å from the plane", "such_places_per_nm2": 5.36, "r²SCAN": {"site_without_the_guest": {"neighbours": "6 Al at a mean 2.77 Å and 4 Sc at a mean 2.91 Å", "Voronoi_volume_A3": 17.1}, "guest_off_that_site_A": 0.61, "guest_to_neighbours_A": {"Al": [2.25], "Sc": [2.75, 2.77, 2.85, 2.87]}, "guest_Voronoi_volume_A3": 18.3, "largest_move_of_the_host_A": 0.34, "segregation_energy_eV": -1.41}}, {"form": "in place of Al, 0.7 Å from the plane (the roomiest site)", "such_places_per_nm2": 5.36, "r²SCAN": {"site_without_the_guest": {"neighbours": "6 Al at a mean 2.71 Å and 4 Sc at a mean 3.19 Å", "Voronoi_volume_A3": 18.8}, "guest_off_that_site_A": 0.98, "guest_to_neighbours_A": {"Al": [2.4, 2.43, 2.98, 2.99], "Sc": [2.65, 2.65]}, "guest_Voronoi_volume_A3": 19.0, "largest_move_of_the_host_A": 0.27, "guest_Bader_charge_e": -1.14, "segregation_energy_eV": -1.05}}, {"form": "off its site, 0.6 Å from the plane, with one Al site left empty 1.6 Å away", "such_places_per_nm2": 5.36, "r²SCAN": {"site_without_the_guest": {"neighbours": "8 Al at a mean 2.85 Å and 4 Sc at a mean 3.06 Å", "Voronoi_volume_A3": 17.5}, "guest_off_that_site_A": 1.59, "guest_to_neighbours_A": {"Al": [2.51, 2.77, 2.93, 3.12], "Sc": [2.63, 2.81]}, "guest_Voronoi_volume_A3": 21.4, "largest_move_of_the_host_A": 0.98, "segregation_energy_eV": -0.75}}, {"form": "off its site, 1.5 Å from the plane, with one Al site left empty 1.5 Å away", "such_places_per_nm2": 5.36, "r²SCAN": {"site_without_the_guest": {"neighbours": "8 Al at a mean 2.88 Å and 4 Sc at a mean 3.00 Å", "Voronoi_volume_A3": 17.5}, "guest_off_that_site_A": 1.51, "guest_to_neighbours_A": {"Al": [2.31], "Sc": [2.52]}, "guest_Voronoi_volume_A3": 22.4, "largest_move_of_the_host_A": 1.99, "guest_Bader_charge_e": -0.97, "segregation_energy_eV": -0.7}}, {"form": "in place of Al, 3.9 Å from the plane", "such_places_per_nm2": 5.36, "r²SCAN": {"site_without_the_guest": {"neighbours": "8 Al at a mean 2.90 Å and 4 Sc at a mean 2.88 Å", "Voronoi_volume_A3": 17.0}, "guest_off_that_site_A": 0.39, "guest_to_neighbours_A": {"Al": [2.69, 2.83, 2.85, 2.9, 3.14, 3.27, 3.36], "Sc": [2.72, 2.74, 2.85, 2.88]}, "guest_Voronoi_volume_A3": 17.7, "largest_move_of_the_host_A": 0.2, "segregation_energy_eV": -0.3}}, {"form": "in place of Al, 4.4 Å from the plane (the tightest site)", "such_places_per_nm2": 5.36, "r²SCAN": {"site_without_the_guest": {"neighbours": "8 Al at a mean 2.86 Å and 4 Sc at a mean 2.94 Å", "Voronoi_volume_A3": 16.9}, "guest_off_that_site_A": 0.69, "guest_to_neighbours_A": {"Al": [2.41, 2.91, 2.92, 2.92, 2.93], "Sc": [2.56, 2.58]}, "guest_Voronoi_volume_A3": 17.8, "largest_move_of_the_host_A": 0.2, "guest_Bader_charge_e": -1.06, "segregation_energy_eV": -0.16}}], "lowest_form": {"segregation_energy_eV": {"r²SCAN": -1.52, "PBEsol": -1.29, "RPBE": -1.27}, "agreement": "The methods agree on the sign. In r²SCAN, PBEsol and RPBE the boundary binds the guest. They span 0.25 eV, or 16% of the largest."}, "cohesion": {"method": "The cell is parted at the weakest cut that was found for the clean boundary (others may be as weak) by 13 Å of vacuum, with a dipole correction, and relaxed. The change in the work of separation is the guest's energy on the faces less that in its lowest form at the boundary (Rice and Wang's measure), so a positive one strengthens it and a negative one embrittles it. This is ideal brittle parting, with no plasticity, and it matters only as far as the guest gathers there. r²SCAN relaxed 3 of the potential's forms on the faces.", "lab_check": "Too few measurements could be compared to pass or fail our changes to cohesion in conducting compounds. r²SCAN had the right sign for 0 of 2 guests that mechanical tests find to strengthen NiAl's boundaries, or for 2 of 2 with the guest left where the cut finds it. No other compound was checked.", "with_the_guest_in_its_lowest_form_on_or_just_under_either_face": {"form": "1.0 Å beyond the outermost plane of a face that ends in Al, with one Al site left empty 2.3 Å away", "r²SCAN": {"site_without_the_guest": {"neighbours": "4 Al at a mean 2.77 Å and 2 Sc at a mean 2.89 Å"}, "guest_off_that_site_A": 2.26, "guest_to_neighbours_A": {"Sc": [2.56, 2.56], "Al": [3.44, 3.82]}, "largest_move_of_the_host_A": 0.18, "guest_Bader_charge_e": -0.77, "change_in_work_function_eV": 0.16, "segregation_energy_eV": -4.54}, "change_in_work_of_separation_eV_per_guest": {"r²SCAN": -3.02, "PBEsol": -2.74, "RPBE": -2.92}, "at_this_coverage": {"r²SCAN": {"J_m2": -0.43, "percent_of_the_clean_work": -18.9}}, "agreement": "The methods agree on the sign. In r²SCAN, PBEsol and RPBE it lowers the work of separation of the boundary. They span 0.28 eV, or 9% of the largest."}, "with_the_guest_left_where_that_cut_finds_it": {"form": "0.4 Å beyond the outermost plane of a face that ends in Al, with one Al site left empty 2.2 Å away", "r²SCAN": {"site_without_the_guest": {"neighbours": "5 Al at a mean 2.89 Å and 4 Sc at a mean 2.92 Å"}, "guest_off_that_site_A": 2.22, "guest_to_neighbours_A": {"Sc": [2.56, 2.56], "Al": [3.5, 3.52, 3.96]}, "largest_move_of_the_host_A": 0.27, "change_in_work_function_eV": 0.12, "segregation_energy_eV": -3.47}, "change_in_work_of_separation_eV_per_guest": {"r²SCAN": -1.95, "PBEsol": -1.64, "RPBE": -1.93}, "at_this_coverage": {"r²SCAN": {"J_m2": -0.28, "percent_of_the_clean_work": -12.2}}, "agreement": "The methods agree on the sign. In r²SCAN, PBEsol and RPBE it lowers the work of this parting, which isn't the easiest. They span 0.31 eV, or 16% of the largest."}}, "structure": {"about": "The lowest form at the boundary, relaxed in r²SCAN, in Å, from the guest outwards. The boundary is normal to z.", "cell": [[12.26, 0.0, 0.0], [0.0, 9.138, 0.0], [0.0, 0.0, 26.415]], "atoms": "Cl 0.00 0.00 0.00; Al 0.00 1.03 2.04; Sc -2.06 -1.71 0.56; Sc 2.06 -1.71 0.56; Sc -1.98 1.71 -1.37; Sc 1.98 1.71 -1.37; Al 0.00 3.03 0.36; Al 0.00 -2.86 -1.39; Al 0.00 -1.65 2.84; Al 2.05 -1.03 -2.37; Al -2.05 -1.03 -2.37; Al 0.00 0.82 -3.29; Al -0.01 -3.72 1.31; Al -2.04 0.05 3.46; Al 2.04 0.04 3.46; Al 4.06 -0.15 -0.75; Al -4.07 -0.15 -0.75; Al 0.00 3.56 -2.33; Sc -2.08 3.02 2.44; Sc 2.08 3.02 2.43; Al -4.05 0.74 1.71; Al 4.06 0.74 1.71; Al 0.00 -1.93 -4.17; Al 0.00 1.92 4.51; Al 4.07 2.82 0.25; Al -4.07 2.82 0.25; Al 2.07 4.55 -0.40; Al -2.07 4.55 -0.40; Al 4.10 -2.82 -1.36; Al -4.10 -2.82 -1.36; Al -4.07 -1.72 2.76; Al 4.07 -1.73 2.76; Al 4.08 0.86 -3.29; Al -4.08 0.86 -3.29; Al 2.03 2.66 -4.16; Al -2.04 2.66 -4.16; Sc 2.04 -3.76 -3.23; Sc -2.04 -3.75 -3.23; Sc 2.04 -0.07 -5.10; Sc -2.04 -0.07 -5.10; Al 0.00 -0.90 5.45; Sc -2.05 -2.72 4.51; Sc 2.05 -2.72 4.51; Al 4.10 -3.85 1.32; Al -4.11 -3.85 1.32; Al 4.08 3.58 -2.35; Al -4.08 3.58 -2.35; Al 0.00 4.56 3.79; Al 4.08 -1.89 -4.12; Al -4.08 -1.89 -4.12; Al 0.00 1.77 -6.01; Al -4.09 1.84 4.39; Al 4.09 1.84 4.39; Sc 6.13 -1.68 0.64; Sc 6.13 1.75 -1.43; Al 6.13 -1.01 -2.32; Sc 2.05 0.91 6.30; Sc -2.05 0.91 6.30; Al 0.00 4.49 -5.09; Al 2.05 3.65 5.38; Al -2.05 3.65 5.38; Al -4.09 -0.91 5.40; Al 4.09 -0.91 5.40; Al 2.04 -2.82 -5.99; Al -2.04 -2.82 -5.99; Al 0.00 -1.00 -6.88; Al 6.13 0.02 3.42; Al -4.11 4.52 3.80; Al 4.11 4.52 3.80; Sc 6.13 2.94 2.39; Al 0.00 -3.63 6.36; Al 4.08 1.77 -6.03; Al -4.08 1.77 -6.02; Al 6.13 4.53 -0.41; Al 0.00 2.75 7.21; Al 2.04 -1.83 7.24; Al -2.04 -1.83 7.24; Sc 6.13 -3.74 -3.23; Al 6.13 2.67 -4.17; Al 4.08 4.49 -5.08; Al -4.08 4.49 -5.08; Sc 6.13 -0.07 -5.09; Al 4.08 -0.99 -6.87; Al -4.09 -0.99 -6.87; Sc -6.13 -2.72 4.49; Sc 2.04 3.60 -6.94; Sc -2.04 3.60 -6.94; Al 0.00 -0.01 8.15; Al 2.04 0.88 -7.85; Al -2.04 0.88 -7.86; Al 4.09 -3.63 6.35; Al -4.09 -3.63 6.35; Al 0.00 -3.72 -7.80; Al 4.09 2.74 7.18; Al -4.09 2.74 7.18; Sc -6.13 0.90 6.27; Al 6.13 3.64 5.37; Al 6.13 -2.81 -5.97; Al 4.09 -0.01 8.14; Al -4.09 -0.01 8.14; Sc 2.05 -1.88 -8.71; Sc -2.05 -1.88 -8.71; Al 0.00 2.69 -8.83; Al 0.00 0.02 -9.43; Al 2.05 1.82 9.04; Al -2.05 1.82 9.04; Al 0.00 -2.75 9.09; Al 4.08 -3.72 -7.80; Al -4.09 -3.72 -7.80; Sc 2.05 4.57 8.15; Sc -2.05 4.57 8.15; Al 6.13 -1.83 7.24; Sc 6.13 3.61 -6.92; Al 6.13 0.88 -7.85; Al 4.09 2.69 -8.82; Al -4.09 2.69 -8.82; Sc -2.05 -0.92 10.00; Sc 2.04 -0.92 10.00; Al -4.09 0.02 -9.43; Al 4.09 0.02 -9.43; Al 4.09 -2.75 9.09; Al -4.09 -2.75 9.09; Al 0.00 3.63 9.94; Al 0.00 -2.88 -10.42; Sc 6.13 -1.88 -8.70; Al 0.00 0.89 10.86; Al 2.04 4.51 -9.75; Al -2.04 4.51 -9.75; Al 6.13 1.82 9.04; Sc 2.04 1.58 -10.81; Sc -2.04 1.58 -10.81; Sc 6.13 4.57 8.14; Al 4.09 3.62 9.93; Al -4.09 3.62 9.93; Al 4.09 -2.88 -10.42; Al -4.09 -2.88 -10.42; Al 4.09 0.89 10.86; Al -4.09 0.89 10.86; Al -2.04 -3.65 10.92; Al 2.04 -3.65 10.92; Sc 6.13 -0.92 10.00; Al 0.00 -0.79 -11.89; Al 0.00 -1.85 11.88; Al 0.00 3.78 -11.46; Sc -2.04 2.71 11.77; Sc 2.04 2.71 11.77; Al 6.13 4.51 -9.75; Sc 6.13 1.58 -10.81; Al 4.09 -0.79 -11.89; Al -4.09 -0.79 -11.89; Al 4.08 -1.86 11.88; Al -4.09 -1.86 11.88; Al 4.09 3.78 -11.46; Al -4.09 3.78 -11.46; Al 2.04 -0.06 12.81; Al -2.04 -0.06 12.81; Al 6.13 -3.65 10.91; Al 0.00 1.69 -12.94; Sc 2.04 -2.99 -12.55; Sc -2.04 -2.99 -12.55; Al 0.00 -4.53 12.49; Sc 6.13 2.71 11.77; Al 4.09 1.69 -12.94; Al -4.09 1.69 -12.94; Al 4.09 -4.53 12.49; Al -4.09 -4.53 12.49; Al 6.13 -0.06 12.81; Sc 6.13 -2.99 -12.55"}, "run_times": ["relaxations with the learned potential PET-MAD, which propose the guest's sites, 3 runs (108 to 168 atoms): 88 to 327 s each on 16 vCPUs (AMD EPYC).", "r²SCAN relaxation, 20 runs (108 to 168 atoms): 44 to 274 s each on 8 vCPUs (AMD EPYC).", "r²SCAN single point, with a search for lower electronic states, in the DFT code, 2 runs (108 atoms): 219 to 231 s each on 8 vCPUs (AMD EPYC).", "PBEsol stresses of the perfect crystal, for its lattice, in the DFT code (4 atoms): 5 s on 16 vCPUs (AMD EPYC).", "PBEsol single point, with a search for lower electronic states, in the DFT code, 2 runs (108 atoms): 98 to 109 s each on 8 vCPUs (AMD EPYC).", "RPBE stresses of the perfect crystal, for its lattice, in the DFT code (4 atoms): 5 s on 16 vCPUs (AMD EPYC).", "RPBE single point, with a search for lower electronic states, in the DFT code, 2 runs (108 atoms): 78 to 102 s each on 8 vCPUs (AMD EPYC).", "r²SCAN single point, with a search for lower electronic states, in the DFT code, 4 runs (168 atoms): 28 to 36 s each on one H100.", "r²SCAN single point, with a search for lower electronic states, in the DFT code, 7 runs (168 atoms): 24 to 35 s each on one H200.", "PBEsol single point, with a search for lower electronic states, in the DFT code, 5 runs (168 atoms): 17 to 33 s each on one H200.", "RPBE single point, with a search for lower electronic states, in the DFT code, 3 runs (168 atoms): 17 to 26 s each on one H200.", "RPBE single point, with a search for lower electronic states, in the DFT code, 2 runs (168 atoms): 28 to 33 s each on one H100."]}